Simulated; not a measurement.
{"material": "amorphous Y₀.₇Ga₀.₃O₁.₅ on Ge", "family": "amorphous insulators on silicon, germanium and other cubic channels", "design": {"channel": "Ge", "host": "Y", "guest": "Ga", "share": 0.3, "nitrogen": 0}, "what": "one periodic stack of amorphous Y₀.₇Ga₀.₃O₁.₅ and Ge(001), with two interfaces", "formula": "Ga15Y35Ge88O91", "method": "A stack is periodic, with two abrupt interfaces on Ge(001), and has no native oxide, interlayer, hydrogen or fixed charge. The insulator has just enough extra anions to take the electrons of the faces' cut bonds. The insulator was melted and quenched between the faces by the learned potential PET-MAD, with every mass set to 25 u, under restraints that keep the channel whole, its back bonds free of anions, the anions apart and the film unpolarised. Then r²SCAN relaxed it for up to about eight steps at one k-point, with the channel's inner planes held, and lined up the two sides by the potentials at their atoms. The insulator's edges are medians over 6 cells of the glass alone, which PET-MAD quenched and r²SCAN relaxed. They are from PBE0 with 1/ε∞ of exact exchange, in one snapshot of PET-MAD's zero-point and 300 K vibrations. The channel's edges are HSE06's at r²SCAN's lattice, with the valence edge raised as spin–orbit coupling raises r²SCAN's. The code is our DFT code, but for the channel's lattice and spin–orbit shift and the glass's ε∞, which are VASP's.", "check_against_measurements": {"summary": "This method failed its check, against internal photoemission from one group on 12 channels and photoemission from seven groups on silicon. Between channels, a change in the insulator's conduction edge over the channel's valence edge was 0.68 eV off (root mean square), where 0.5 was allowed and predicting no change gives 0.70. A change of insulator was 0.69 eV off for electrons, against 0.64, and 0.87 for holes, against 0.92. Without silica, both were about twice as far off as predicting no change. Against internal photoemission, the conduction edges of insulators other than silica lay 0.5 eV too low on silicon, on average, and 0.5 eV too high on germanium. Barriers for holes were 0.7 eV too high on average, and Al₂O₃'s and HfO₂'s on silicon 0.9 to 2.3 eV too high. Nine of the alloy channels weren't compared, SiGe among them. The channel's gap, which the barrier for electrons subtracts, is unchecked, as are the density, the permittivity and the bonds.", "properties": {}}, "caveats": ["The potential feels no long-range field, and it sets where the ions near the interface end up, and so the interface's dipole. Melting eight pairs again in r²SCAN moved their mean barriers by up to 0.7 eV, and the standard errors leave that out.", "A stack has a gap if r²SCAN gives it over 0.3 eV at its one k-point. The others are averaged in, and the mean is unsound if they are the majority.", "By our own rule, a cell is partly crystallised if its cations' strongest Bragg peak is over half a perfect crystal's. Glassy ones have 0.15 to 0.4 of it, and some lie between.", "The hybrid's gaps of these glasses can miss those of real films by about 2 eV either way. Silica's is 9.9 eV against a measured 8.9 (Afanas'ev and Stesmans, 2000)."], "this_stack": {"electron_barrier_ev": 1.571, "hole_barrier_ev": 3.342, "r2scan_gap_at_one_k_point_ev": 0.833}, "mean_of_all_stacks": {"electron_barrier_ev": 1.991, "hole_barrier_ev": 2.923, "percent_with_a_gap": 100.0}, "partly_crystallised": false, "strongest_bragg_peak_of_the_cations": 0.222, "mean_atom_of_the_channel_faces": {"bonds_to_insulator_anions": 2.062, "bonds_to_insulator_cations": 0.0, "bonds_along_the_face": 0.0, "share_with_under_four_bonds": 0.0}, "largest_force_left_ev_angstrom": 0.34, "quench_ps": 13.8, "structure_from_learned_potential": {"lattice_angstrom": [[11.361, 0.0, 0.0], [0.0, 11.361, 0.0], [0.0, 0.0, 32.018]], "sites_fractional": [["Ge", 0.0488, 0.0173, 0.4449], ["Ge", 0.2325, 0.2535, 0.4477], ["Ge", 0.9759, 0.4719, 0.4385], ["Ge", 0.2821, 0.7566, 0.4401], ["Ge", 0.472, 0.9773, 0.4452], ["Ge", 0.7816, 0.2326, 0.4491], ["Ge", 0.5263, 0.5198, 0.4521], ["Ge", 0.7409, 0.7266, 0.4472], ["Ge", 0.1252, 0.3723, 0.3969], ["Ge", 0.3696, 0.1284, 0.4031], ["Ge", 0.1395, 0.8716, 0.3983], ["Ge", 0.3934, 0.6161, 0.3992], ["Ge", 0.629, 0.3614, 0.4084], ["Ge", 0.8895, 0.1089, 0.4002], ["Ge", 0.625, 0.8705, 0.4037], ["Ge", 0.8705, 0.6226, 0.3987], ["Ge", 0.9992, 0.2464, 0.3544], ["Ge", 0.2535, 0.0043, 0.3547], ["Ge", 0.0007, 0.7506, 0.3566], ["Ge", 0.2526, 0.5017, 0.356], ["Ge", 0.4998, 0.2504, 0.359], ["Ge", 0.7492, 0.9959, 0.3575], ["Ge", 0.5054, 0.7511, 0.3552], ["Ge", 0.7443, 0.4922, 0.3572], ["Ge", 0.125, 0.125, 0.3105], ["Ge", 0.375, 0.375, 0.3105], ["Ge", 0.125, 0.625, 0.3105], ["Ge", 0.375, 0.875, 0.3105], ["Ge", 0.625, 0.125, 0.3105], ["Ge", 0.875, 0.375, 0.3105], ["Ge", 0.625, 0.625, 0.3105], ["Ge", 0.875, 0.875, 0.3105], ["Ge", 0.0, 0.0, 0.2661], ["Ge", 0.25, 0.25, 0.2661], ["Ge", 0.0, 0.5, 0.2661], ["Ge", 0.25, 0.75, 0.2661], ["Ge", 0.5, 0.0, 0.2661], ["Ge", 0.75, 0.25, 0.2661], ["Ge", 0.5, 0.5, 0.2661], ["Ge", 0.75, 0.75, 0.2661], ["Ge", 0.125, 0.375, 0.2218], ["Ge", 0.375, 0.125, 0.2218], ["Ge", 0.125, 0.875, 0.2218], ["Ge", 0.375, 0.625, 0.2218], ["Ge", 0.625, 0.375, 0.2218], ["Ge", 0.875, 0.125, 0.2218], ["Ge", 0.625, 0.875, 0.2218], ["Ge", 0.875, 0.625, 0.2218], ["Ge", 0.0, 0.25, 0.1774], ["Ge", 0.25, 0.0, 0.1774], ["Ge", 0.0, 0.75, 0.1774], ["Ge", 0.25, 0.5, 0.1774], ["Ge", 0.5, 0.25, 0.1774], ["Ge", 0.75, 0.0, 0.1774], ["Ge", 0.5, 0.75, 0.1774], ["Ge", 0.75, 0.5, 0.1774], ["Ge", 0.125, 0.125, 0.1331], ["Ge", 0.375, 0.375, 0.1331], ["Ge", 0.125, 0.625, 0.1331], ["Ge", 0.375, 0.875, 0.1331], ["Ge", 0.625, 0.125, 0.1331], ["Ge", 0.875, 0.375, 0.1331], ["Ge", 0.625, 0.625, 0.1331], ["Ge", 0.875, 0.875, 0.1331], ["Ge", 0.9972, 0.0033, 0.0855], ["Ge", 0.2507, 0.2497, 0.0861], ["Ge", 0.9996, 0.5011, 0.0876], ["Ge", 0.2457, 0.7492, 0.0878], ["Ge", 0.4975, 0.0082, 0.0886], ["Ge", 0.7446, 0.2608, 0.0862], ["Ge", 0.5048, 0.5007, 0.0861], ["Ge", 0.7473, 0.7568, 0.0853], ["Ge", 0.118, 0.371, 0.0416], ["Ge", 0.3936, 0.1437, 0.0408], ["Ge", 0.1192, 0.8694, 0.0415], ["Ge", 0.3768, 0.628, 0.0434], ["Ge", 0.621, 0.3814, 0.0358], ["Ge", 0.8786, 0.1456, 0.0419], ["Ge", 0.6155, 0.8886, 0.0412], ["Ge", 0.8829, 0.6339, 0.0424], ["Ge", 0.9699, 0.2931, 0.9887], ["Ge", 0.2658, 0.9961, 0.0094], ["Ge", 0.0258, 0.7182, 0.9896], ["Ge", 0.2456, 0.4998, 0.0011], ["Ge", 0.5209, 0.2475, 0.9767], ["Ge", 0.7296, 0.0427, 0.0014], ["Ge", 0.4568, 0.7887, 0.9981], ["Ge", 0.7671, 0.5168, 0.9946], ["O", 0.4362, 0.1643, 0.9353], ["Ga", 0.8821, 0.6822, 0.5359], ["O", 0.3405, 0.6521, 0.8953], ["O", 0.9976, 0.1743, 0.5633], ["Y", 0.6612, 0.339, 0.8554], ["O", 0.8755, 0.6676, 0.8119], ["Y", 0.1695, 0.5899, 0.9104], ["Y", 0.9134, 0.0055, 0.543], ["Y", 0.1756, 0.5257, 0.5257], ["O", 0.9213, 0.0845, 0.6497], ["O", 0.2963, 0.1737, 0.5602], ["O", 0.7252, 0.5608, 0.7257], ["O", 0.6258, 0.6348, 0.468], ["O", 0.0216, 0.4847, 0.4908], ["Y", 0.8545, 0.6243, 0.8873], ["Y", 0.9422, 0.269, 0.6337], ["Ga", 0.8382, 0.1095, 0.6992], ["O", 0.7898, 0.9802, 0.9547], ["O", 0.6567, 0.1645, 0.976], ["Ga", 0.7235, 0.4821, 0.5884], ["O", 0.1101, 0.7495, 0.8312], ["O", 0.5428, 0.0564, 0.484], ["O", 0.0014, 0.0203, 0.888], ["O", 0.298, 0.9807, 0.6324], ["Y", 0.6731, 0.8806, 0.6093], ["O", 0.147, 0.212, 0.633], ["Y", 0.0577, 0.3349, 0.8665], ["Y", 0.6276, 0.2468, 0.6208], ["Y", 0.3701, 0.7928, 0.6381], ["O", 0.2678, 0.9522, 0.8565], ["O", 0.9119, 0.9594, 0.7258], ["Y", 0.6724, 0.8777, 0.8257], ["Ga", 0.0055, 0.7597, 0.6038], ["O", 0.2556, 0.3744, 0.699], ["Y", 0.4621, 0.8544, 0.7479], ["Ga", 0.588, 0.0274, 0.6869], ["O", 0.3514, 0.8932, 0.9759], ["O", 0.9947, 0.2398, 0.9373], ["O", 0.5201, 0.3771, 0.9438], ["O", 0.2234, 0.6845, 0.4843], ["O", 0.883, 0.3771, 0.7625], ["O", 0.6623, 0.0636, 0.6376], ["O", 0.8562, 0.793, 0.5787], ["Ga", 0.9036, 0.8308, 0.693], ["O", 0.0506, 0.6884, 0.5451], ["Y", 0.3609, 0.5598, 0.8307], ["O", 0.0155, 0.5339, 0.8642], ["O", 0.3333, 0.2249, 0.7633], ["O", 0.2669, 0.3409, 0.4918], ["Y", 0.4575, 0.6057, 0.5637], ["Y", 0.1012, 0.0085, 0.6403], ["Y", 0.6866, 0.8313, 0.9285], ["Ga", 0.2312, 0.8444, 0.8081], ["O", 0.2643, 0.8215, 0.7513], ["O", 0.1748, 0.0743, 0.9758], ["Y", 0.4181, 0.8211, 0.881], ["O", 0.8734, 0.2699, 0.8588], ["O", 0.3133, 0.4746, 0.5744], ["Ga", 0.0535, 0.03, 0.742], ["O", 0.5222, 0.3154, 0.7214], ["Y", 0.8669, 0.1952, 0.7967], ["O", 0.2086, 0.2091, 0.8799], ["Ga", 0.1499, 0.2321, 0.5752], ["O", 0.8176, 0.1833, 0.5], ["O", 0.6935, 0.0893, 0.7266], ["O", 0.0276, 0.8338, 0.6562], ["O", 0.5268, 0.9724, 0.7985], ["O", 0.4904, 0.9694, 0.5754], ["O", 0.11, 0.989, 0.7945], ["Y", 0.1735, 0.4788, 0.6357], ["O", 0.3727, 0.5105, 0.7656], ["O", 0.4394, 0.6978, 0.7054], ["O", 0.8646, 0.3688, 0.4566], ["O", 0.5669, 0.9522, 0.8913], ["O", 0.5919, 0.7274, 0.8728], ["Ga", 0.3792, 0.3727, 0.7383], ["O", 0.3617, 0.8752, 0.4678], ["O", 0.0132, 0.4134, 0.6758], ["O", 0.4511, 0.0493, 0.7181], ["O", 0.5485, 0.8731, 0.6744], ["Ga", 0.5264, 0.1086, 0.8893], ["O", 0.6652, 0.7771, 0.7659], ["O", 0.2626, 0.4444, 0.9494], ["Y", 0.4193, 0.3292, 0.5417], ["O", 0.0855, 0.3877, 0.571], ["Y", 0.9643, 0.8972, 0.8403], ["O", 0.9647, 0.1714, 0.7353], ["Y", 0.9102, 0.3461, 0.5304], ["O", 0.8258, 0.7655, 0.4905], ["Y", 0.1726, 0.0484, 0.9114], ["Y", 0.7119, 0.3678, 0.7309], ["Ga", 0.388, 0.0789, 0.5981], ["Ga", 0.7907, 0.6733, 0.7618], ["O", 0.8766, 0.4169, 0.9727], ["Y", 0.618, 0.6752, 0.6793], ["Y", 0.8489, 0.1288, 0.9076], ["O", 0.0326, 0.9436, 0.493], ["O", 0.5656, 0.4425, 0.582], ["Y", 0.186, 0.8304, 0.5324], ["O", 0.733, 0.6226, 0.9527], ["O", 0.6802, 0.269, 0.792], ["O", 0.1269, 0.1447, 0.4644], ["O", 0.8171, 0.5347, 0.5447], ["O", 0.9972, 0.7037, 0.9349], ["O", 0.8151, 0.8171, 0.8781], ["O", 0.8219, 0.0101, 0.8202], ["Y", 0.5615, 0.5661, 0.9133], ["O", 0.3773, 0.756, 0.8171], ["O", 0.7197, 0.4989, 0.8812], ["Y", 0.8966, 0.5689, 0.6742], ["O", 0.727, 0.9869, 0.5537], ["O", 0.3127, 0.7383, 0.572], ["O", 0.4617, 0.4968, 0.5016], ["O", 0.0844, 0.2556, 0.8054], ["O", 0.4398, 0.1946, 0.6352], ["O", 0.5163, 0.7439, 0.9498], ["O", 0.1683, 0.0527, 0.7042], ["Y", 0.3606, 0.3312, 0.8993], ["Y", 0.0613, 0.3606, 0.7437], ["O", 0.5424, 0.7133, 0.6126], ["O", 0.6708, 0.1784, 0.8894], ["Y", 0.2436, 0.1398, 0.8162], ["O", 0.561, 0.2056, 0.5567], ["O", 0.4866, 0.4473, 0.8622], ["O", 0.7999, 0.3313, 0.5892], ["O", 0.0189, 0.6065, 0.6247], ["O", 0.9211, 0.6987, 0.7265], ["O", 0.7734, 0.7854, 0.6631], ["O", 0.0695, 0.9119, 0.5788], ["Y", 0.5286, 0.152, 0.7735], ["Ga", 0.5882, 0.0548, 0.5387], ["Y", 0.2646, 0.6375, 0.7269], ["O", 0.2313, 0.4489, 0.8643], ["Y", 0.3132, 0.1691, 0.6877], ["O", 0.2511, 0.6382, 0.6593], ["O", 0.1138, 0.5426, 0.7688], ["O", 0.7805, 0.2691, 0.6759], ["Ga", 0.0321, 0.6131, 0.8106], ["O", 0.7314, 0.5376, 0.6415], ["O", 0.4467, 0.1878, 0.8458], ["O", 0.1544, 0.6223, 0.9825]]}, "structure_after_r2scan": {"lattice_angstrom": [[11.361, 0.0, 0.0], [0.0, 11.361, 0.0], [0.0, 0.0, 32.018]], "sites_fractional": [["Ge", 0.0434, 0.0162, 0.4434], ["Ge", 0.2423, 0.2336, 0.4401], ["Ge", 0.9882, 0.4724, 0.4422], ["Ge", 0.2744, 0.7615, 0.4427], ["Ge", 0.4742, 0.9755, 0.4437], ["Ge", 0.7844, 0.2453, 0.4487], ["Ge", 0.5212, 0.5201, 0.4509], ["Ge", 0.7361, 0.7253, 0.4451], ["Ge", 0.1286, 0.3699, 0.3976], ["Ge", 0.3756, 0.117, 0.3981], ["Ge", 0.1358, 0.8703, 0.3984], ["Ge", 0.385, 0.6188, 0.4011], ["Ge", 0.6266, 0.3629, 0.4089], ["Ge", 0.8864, 0.114, 0.4006], ["Ge", 0.625, 0.8693, 0.4027], ["Ge", 0.8773, 0.6203, 0.4012], ["Ge", 0.9996, 0.2477, 0.3542], ["Ge", 0.2504, 0.9989, 0.353], ["Ge", 0.9995, 0.7491, 0.3561], ["Ge", 0.2515, 0.5014, 0.3555], ["Ge", 0.5021, 0.2501, 0.3573], ["Ge", 0.749, 0.9974, 0.3567], ["Ge", 0.502, 0.749, 0.3553], ["Ge", 0.7473, 0.4927, 0.3581], ["Ge", 0.125, 0.125, 0.3105], ["Ge", 0.375, 0.375, 0.3105], ["Ge", 0.125, 0.625, 0.3105], ["Ge", 0.375, 0.875, 0.3105], ["Ge", 0.625, 0.125, 0.3105], ["Ge", 0.875, 0.375, 0.3105], ["Ge", 0.625, 0.625, 0.3105], ["Ge", 0.875, 0.875, 0.3105], ["Ge", 0.0, 0.0, 0.2661], ["Ge", 0.25, 0.25, 0.2661], ["Ge", 0.0, 0.5, 0.2661], ["Ge", 0.25, 0.75, 0.2661], ["Ge", 0.5, 0.0, 0.2661], ["Ge", 0.75, 0.25, 0.2661], ["Ge", 0.5, 0.5, 0.2661], ["Ge", 0.75, 0.75, 0.2661], ["Ge", 0.125, 0.375, 0.2218], ["Ge", 0.375, 0.125, 0.2218], ["Ge", 0.125, 0.875, 0.2218], ["Ge", 0.375, 0.625, 0.2218], ["Ge", 0.625, 0.375, 0.2218], ["Ge", 0.875, 0.125, 0.2218], ["Ge", 0.625, 0.875, 0.2218], ["Ge", 0.875, 0.625, 0.2218], ["Ge", 0.0, 0.25, 0.1774], ["Ge", 0.25, 0.0, 0.1774], ["Ge", 0.0, 0.75, 0.1774], ["Ge", 0.25, 0.5, 0.1774], ["Ge", 0.5, 0.25, 0.1774], ["Ge", 0.75, 0.0, 0.1774], ["Ge", 0.5, 0.75, 0.1774], ["Ge", 0.75, 0.5, 0.1774], ["Ge", 0.125, 0.125, 0.1331], ["Ge", 0.375, 0.375, 0.1331], ["Ge", 0.125, 0.625, 0.1331], ["Ge", 0.375, 0.875, 0.1331], ["Ge", 0.625, 0.125, 0.1331], ["Ge", 0.875, 0.375, 0.1331], ["Ge", 0.625, 0.625, 0.1331], ["Ge", 0.875, 0.875, 0.1331], ["Ge", 0.9966, 0.0026, 0.0861], ["Ge", 0.2477, 0.2492, 0.0869], ["Ge", 0.9988, 0.4997, 0.0885], ["Ge", 0.2445, 0.7468, 0.0887], ["Ge", 0.4954, 0.0106, 0.089], ["Ge", 0.7437, 0.2613, 0.0867], ["Ge", 0.5048, 0.5, 0.087], ["Ge", 0.7462, 0.7567, 0.0866], ["Ge", 0.11, 0.3642, 0.0421], ["Ge", 0.3847, 0.1411, 0.041], ["Ge", 0.1172, 0.8666, 0.0432], ["Ge", 0.3709, 0.6207, 0.0445], ["Ge", 0.6162, 0.3782, 0.0362], ["Ge", 0.8731, 0.1407, 0.0422], ["Ge", 0.6136, 0.8874, 0.0427], ["Ge", 0.8779, 0.63, 0.0445], ["Ge", 0.9619, 0.282, 0.9884], ["Ge", 0.2621, 0.9896, 0.0104], ["Ge", 0.0194, 0.7163, 0.9937], ["Ge", 0.2338, 0.496, 0.0029], ["Ge", 0.5024, 0.2474, 0.9804], ["Ge", 0.7193, 0.0451, 0.0022], ["Ge", 0.4533, 0.7842, 0.0032], ["Ge", 0.7662, 0.5098, 0.9972], ["O", 0.4188, 0.1685, 0.9377], ["Ga", 0.8502, 0.6892, 0.5366], ["O", 0.3328, 0.6472, 0.9038], ["O", 0.9961, 0.1887, 0.5618], ["Y", 0.6591, 0.3431, 0.8544], ["O", 0.8612, 0.6816, 0.8146], ["Y", 0.1579, 0.5904, 0.9139], ["Y", 0.8932, 0.0356, 0.5392], ["Y", 0.1534, 0.5654, 0.5388], ["O", 0.8947, 0.0993, 0.6463], ["O", 0.2851, 0.1928, 0.5678], ["O", 0.7085, 0.5731, 0.7278], ["O", 0.6245, 0.6313, 0.4657], ["O", 0.0385, 0.4769, 0.4948], ["Y", 0.8421, 0.6324, 0.8899], ["Y", 0.9244, 0.2847, 0.6429], ["Ga", 0.7706, 0.105, 0.6869], ["O", 0.7766, 0.9865, 0.955], ["O", 0.6359, 0.1607, 0.9793], ["Ga", 0.7145, 0.4869, 0.5906], ["O", 0.0955, 0.7594, 0.835], ["O", 0.5362, 0.0583, 0.4839], ["O", 0.9847, 0.0122, 0.888], ["O", 0.2538, 0.9652, 0.6162], ["Y", 0.6468, 0.884, 0.6106], ["O", 0.1265, 0.2185, 0.6389], ["Y", 0.0379, 0.3437, 0.8695], ["Y", 0.6163, 0.2544, 0.6198], ["Y", 0.3426, 0.7942, 0.6355], ["O", 0.2397, 0.9644, 0.8576], ["O", 0.8648, 0.9943, 0.7226], ["Y", 0.6465, 0.8854, 0.8318], ["Ga", 0.9655, 0.7712, 0.6048], ["O", 0.235, 0.3882, 0.7008], ["Y", 0.4515, 0.8713, 0.749], ["Ga", 0.5234, 0.0493, 0.6807], ["O", 0.3493, 0.8849, 0.9782], ["O", 0.9847, 0.227, 0.9371], ["O", 0.4955, 0.3831, 0.9503], ["O", 0.2029, 0.707, 0.4878], ["O", 0.8615, 0.3908, 0.7681], ["O", 0.6569, 0.0679, 0.6415], ["O", 0.8094, 0.7711, 0.5846], ["Ga", 0.8634, 0.8529, 0.6963], ["O", 0.0168, 0.7067, 0.5459], ["Y", 0.3584, 0.5658, 0.8367], ["O", 0.0016, 0.5421, 0.8665], ["O", 0.2997, 0.2369, 0.7639], ["O", 0.3113, 0.3002, 0.4817], ["Y", 0.4441, 0.6005, 0.5634], ["Y", 0.0673, 0.0155, 0.6381], ["Y", 0.6771, 0.8324, 0.9329], ["Ga", 0.2314, 0.8407, 0.818], ["O", 0.2576, 0.8332, 0.7613], ["O", 0.1666, 0.062, 0.9772], ["Y", 0.4067, 0.8197, 0.8941], ["O", 0.8574, 0.2717, 0.8589], ["O", 0.3043, 0.4728, 0.5709], ["Ga", 0.0162, 0.0562, 0.7364], ["O", 0.5013, 0.3353, 0.7286], ["Y", 0.864, 0.1989, 0.7953], ["O", 0.1878, 0.2186, 0.8797], ["Ga", 0.1381, 0.2503, 0.5818], ["O", 0.8102, 0.1941, 0.5007], ["O", 0.6359, 0.0962, 0.7219], ["O", 0.9822, 0.8476, 0.6572], ["O", 0.5106, 0.9831, 0.8008], ["O", 0.4748, 0.9725, 0.5759], ["O", 0.0454, 0.0302, 0.7926], ["Y", 0.1507, 0.4932, 0.643], ["O", 0.3452, 0.5215, 0.7712], ["O", 0.4268, 0.7062, 0.7115], ["O", 0.8681, 0.3782, 0.4593], ["O", 0.5514, 0.9577, 0.8958], ["O", 0.5774, 0.7306, 0.8796], ["Ga", 0.3545, 0.386, 0.7423], ["O", 0.3641, 0.8775, 0.4665], ["O", 0.9907, 0.4395, 0.6806], ["O", 0.4054, 0.054, 0.7231], ["O", 0.5009, 0.8911, 0.6677], ["Ga", 0.507, 0.1145, 0.8906], ["O", 0.6446, 0.787, 0.7722], ["O", 0.2379, 0.4383, 0.9514], ["Y", 0.4089, 0.3292, 0.5375], ["O", 0.0721, 0.4044, 0.5804], ["Y", 0.945, 0.9039, 0.8373], ["O", 0.96, 0.2068, 0.7295], ["Y", 0.907, 0.356, 0.5335], ["O", 0.8052, 0.7739, 0.491], ["Y", 0.1455, 0.0621, 0.913], ["Y", 0.6946, 0.3765, 0.7338], ["Ga", 0.3646, 0.0751, 0.5987], ["Ga", 0.7687, 0.6854, 0.7655], ["O", 0.8738, 0.4098, 0.9742], ["Y", 0.5915, 0.6731, 0.6797], ["Y", 0.8246, 0.1156, 0.9001], ["O", 0.0197, 0.9556, 0.4938], ["O", 0.5564, 0.4426, 0.5849], ["Y", 0.1547, 0.8494, 0.536], ["O", 0.7291, 0.6168, 0.9564], ["O", 0.6698, 0.2636, 0.7916], ["O", 0.1328, 0.136, 0.4607], ["O", 0.8051, 0.534, 0.5451], ["O", 0.9872, 0.7037, 0.9396], ["O", 0.799, 0.8229, 0.8815], ["O", 0.7946, 0.0265, 0.8312], ["Y", 0.5551, 0.5602, 0.9186], ["O", 0.3701, 0.7606, 0.8296], ["O", 0.7116, 0.5022, 0.8837], ["Y", 0.8781, 0.5962, 0.6765], ["O", 0.7134, 0.9913, 0.5553], ["O", 0.276, 0.7205, 0.571], ["O", 0.4609, 0.5006, 0.5013], ["O", 0.0636, 0.2763, 0.8077], ["O", 0.4288, 0.1588, 0.645], ["O", 0.5131, 0.7382, 0.9554], ["O", 0.1412, 0.0413, 0.7017], ["Y", 0.347, 0.3323, 0.9001], ["Y", 0.0403, 0.3821, 0.7478], ["O", 0.5155, 0.7108, 0.6134], ["O", 0.6481, 0.1905, 0.8922], ["Y", 0.2102, 0.1461, 0.8161], ["O", 0.5452, 0.205, 0.5591], ["O", 0.4807, 0.4469, 0.8661], ["O", 0.79, 0.3352, 0.5923], ["O", 0.0042, 0.6217, 0.6255], ["O", 0.8948, 0.7259, 0.7301], ["O", 0.7339, 0.7976, 0.6681], ["O", 0.02, 0.9197, 0.5785], ["Y", 0.506, 0.1602, 0.7746], ["Ga", 0.5738, 0.056, 0.539], ["Y", 0.2495, 0.6554, 0.7328], ["O", 0.2206, 0.4576, 0.8665], ["Y", 0.2727, 0.179, 0.6937], ["O", 0.2312, 0.6527, 0.6647], ["O", 0.0922, 0.5648, 0.7694], ["O", 0.7488, 0.2763, 0.6765], ["Ga", 0.0168, 0.6251, 0.8139], ["O", 0.7188, 0.5425, 0.6439], ["O", 0.4248, 0.1923, 0.8476], ["O", 0.1481, 0.6237, 0.9865]]}, "definitions": "The barrier for holes is the channel's valence edge less the insulator's, and that for electrons is the insulator's conduction edge less the channel's. By our own rule, the glass's valence edge passes over one filled level for every 20 anions, which in oxides usually puts it 0.2 to 0.7 eV under the highest, and with nitrogen can put it further. Its conduction edge passes over up to as many empty levels that are spread over fewer than ten atoms.", "run_times": ["r²SCAN and HSE06 on the channel's crystal in our DFT code (8 atoms): 44 s on 16 vCPUs (Intel Xeon).", "melt, quench and vibrations of the glass with PET-MAD, 6 runs (100 atoms): 1,458 to 2,044 s each on 4 vCPUs (AMD EPYC).", "r²SCAN relaxation of the glass in our DFT code, 6 runs (100 atoms): 153 to 437 s each on 16 vCPUs (AMD EPYC, Intel Xeon).", "levels of the glass in our DFT code, once with HSE06 and twice with dielectric-dependent PBE0, 6 runs (100 atoms): 248 to 917 s each on 16 vCPUs (AMD EPYC, Intel Xeon).", "melt and quench of the insulator on the channel with PET-MAD, 10 runs (229 atoms): 571 to 1,191 s each on 16 vCPUs (AMD EPYC, Intel Xeon).", "r²SCAN relaxation of the stack in our DFT code, 10 runs (229 atoms): 255 to 550 s each on 16 vCPUs (AMD EPYC, Intel Xeon)."]}